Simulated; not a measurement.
{"formula": "NaLiFe2Si4O12", "space_group": "C2", "property": "orbital make-up of the electronic states", "method": {"name": "r²SCAN+U (U = 2.5 eV on Fe), with Löwdin's projections of the states", "program": "our DFT code", "known_error": "In our tests on eleven compounds of Cr to Ni, VASP's U, which acts on other orbitals than our DFT code's, gave the d states 1 to 9 points more of the valence edge, in one made the lowest empty state another band's, and moved the d states' centre up by up to 0.4 eV and the anion's p down by up to 0.6 in the five where those were compared, while another choice of orbitals often changes a share by 10 to 60% of itself."}, "notes": ["Our DFT code projects the states on free atoms' orbitals, made orthogonal by Löwdin's method, and our own script averages over energy, so counts and shares are approximate.", "A shell's centre is the mean energy of the middle 80% of its filled states, over all its element's atoms, and its marks are the means around their 10% and 90% points. Its count includes its share of the bonds, so a formally empty shell has one too.", "What a shell has below the lowest energy that is counted, as in the 2s bands of N, O and F, is left out, so its count can be short.", "Energies are from the valence-band top, and states are counted down to −12 eV. A shell may have gaps between its marks, so its centre is a mean and needn't be a level. Weight in a distant band can pull a mark far out, and the centre too.", "The U lowers the filled states of the shell that it acts on and raises the empty ones, so these figures depend on its size.", "The shares of the highest filled and the lowest empty state are means over any states that are degenerate with them. Those within 0.3 eV can differ, since a flatter band nearby can outweigh that state.", "The rest of the states lies in shells that aren't named, such as most elements' outer s, or in no orbital, as between the atoms. Most metals' empty p shells aren't projected on, so their neighbours' counts and shares take in part of that weight.", "The remaining notes are on the crystal's structure and ground state.", "In our tests on oxides, the gap in r²SCAN with a U missed measured ones by 0.5 eV on average, and was about as often too wide as too narrow.", "r²SCAN+U can choose the wrong magnetic order, or give one to a crystal that really has none."], "structure": {"cell": {"a": 9.671, "b": 8.758, "c": 5.304, "beta": 108.78}, "sites": [["Na", "2a", 0, -0.0004, 0], ["Li", "2b", 0, 0.4528, 0.5], ["Fe", "2a", 0, 0.6033, 0], ["Fe", "2b", 0, 0.8068, 0.5], ["Si", "4c", 0.2051, 0.2935, 0.9982], ["Si", "4c", 0.2067, 0.1147, 0.5013], ["O", "4c", 0.1147, 0.62, 0.3946], ["O", "4c", 0.1167, 0.7851, 0.8936], ["O", "4c", 0.1335, 0.4595, 0.9232], ["O", "4c", 0.14, 0.9462, 0.4406], ["O", "4c", 0.1461, 0.195, 0.722], ["O", "4c", 0.1462, 0.2101, 0.2208]], "relaxed_in": "r²SCAN+U (U = 2.5 eV on Fe)", "starting_structure": "a calculated one from the Materials Project"}, "values": {"filled_shells": {"Fe 3d": {"electrons_per_atom": 5.6, "centre_eV": -5.57, "lower_mark_eV": -7.0, "upper_mark_eV": -1.7}, "Si 3p": {"electrons_per_atom": 0.9, "centre_eV": -4.7, "lower_mark_eV": -7.0, "upper_mark_eV": -1.9}, "O 2p": {"electrons_per_atom": 5.2, "centre_eV": -2.87, "lower_mark_eV": -6.4, "upper_mark_eV": -0.8}}, "shares_within_0.3_eV_of_the_valence_band_top_percent": {"O 2p": 82, "Fe 3d": 14, "Si 3p": 1, "the rest": 3}, "shares_within_0.3_eV_of_the_conduction_band_bottom_percent": {"Fe 3d": 91, "O 2p": 7, "Si 3p": 1, "the rest": 1}, "shares_of_the_highest_filled_state_percent": {"O 2p": 87, "Fe 3d": 10, "the rest": 2}, "shares_of_the_lowest_empty_state_percent": {"Fe 3d": 93, "O 2p": 5, "the rest": 2}}, "ground_state": {"method": "r²SCAN+U", "program": "our DFT code", "energy_above_hull_meV_per_atom": 4, "magnetic_order": "antiferromagnetic"}, "run_times": {"this_property": ["Our DFT code, r²SCAN+U single point with density of states (40 atoms, 45 k-points, 462-point k-mesh for the density of states, spin-polarised): 6.9 min on 16 vCPUs (Intel Xeon)."]}}